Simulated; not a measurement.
{"formula": "Ra2Am(BO3)2", "space_group": "C2/m", "property": "orbital make-up of the electronic states", "method": {"name": "r²SCAN, with Löwdin's projections of the states", "program": "our DFT code", "known_error": "In our tests on 61 crystals, our DFT code and VASP agreed within 0.05 eV on a centre and 1 point on a share nine times in ten, but another choice of orbitals often changes a share by 10 to 60% of itself, and typically moves a centre by 0.1 eV, or by 0.3 for an early metal's d and 0.7 for a metal's p."}, "notes": ["Our DFT code projects the states on free atoms' orbitals, made orthogonal by Löwdin's method, and our own script averages over energy, so counts and shares are approximate.", "A shell's centre is the mean energy of the middle 80% of its filled states, over all its element's atoms, and its marks are the means around their 10% and 90% points. Its count includes its share of the bonds, so a formally empty shell has one too.", "What a shell has below the lowest energy that is counted, as in the 2s bands of N, O and F, is left out, so its count can be short.", "Energies are from the Fermi level, and states are counted down to −12 eV. A shell may have gaps between its marks, so its centre is a mean and needn't be a level. Weight in a distant band can pull a mark far out, and the centre too.", "In reality the 5f states of Am are much changed by spin–orbit coupling and by correlation, which are left out, so their figures are only a rough guide.", "Densities of states are of both spins, and are converged to about 5%, except beside narrow peaks and in dips. Those at the Fermi level are averaged over about 0.1 eV, so beside a steep edge they take in its tail.", "The rest of the states lies in shells that aren't named, such as most elements' outer s, or in no orbital, as between the atoms. Most metals' empty p shells aren't projected on, so their neighbours' counts and shares take in part of that weight.", "The empty d shell of Ra is projected on for the shares, and not for the counts.", "The d shells of Ra and Am are wide enough to take in part of the neighbours' states, so their weight in the filled states and at the Fermi level can be too high.", "The remaining notes are on the crystal's structure and ground state.", "Nearly all the compounds of Am and Ra from which the hull is built are copies of like elements' compounds, so a missing competing phase is likelier than usual.", "A partly filled 5f shell has several states in r²SCAN, and a calculation can end in one that is up to 0.1 eV per atom above the lowest, with another gap and another ranking of the magnetic orders. In our tests against measurement, r²SCAN bound trivalent americium too weakly, by about 0.8 eV for each Am atom, and tetravalent by 0.4. So it can make americium divalent where it really isn't.", "The ground state's moments on americium are the spins alone, without the orbital moments that spin–orbit coupling brings. In trivalent americium, the usual kind, the orbital moment cancels the spin, so americium may really have no moment.", "r²SCAN can give a metal moments that are too large, or that the real one lacks, and can choose the wrong order."], "caution": "The crystal's structure or ground state is in some doubt; see the notes after the results.", "values": {"filled_shells": {"Am 6d": {"electrons_per_atom": 0.9, "centre_eV": -6.63, "lower_mark_eV": -9.1, "upper_mark_eV": -4.6}, "Am 5f": {"electrons_per_atom": 6.9, "centre_eV": -0.32, "lower_mark_eV": -0.8, "upper_mark_eV": -0.1}, "B 2p": {"electrons_per_atom": 1.0, "centre_eV": -7.79, "lower_mark_eV": -8.4, "upper_mark_eV": -6.8}, "O 2p": {"electrons_per_atom": 4.9, "centre_eV": -6.15, "lower_mark_eV": -8.7, "upper_mark_eV": -4.5}}, "states_at_the_fermi_level_per_eV_per_atom": null, "mean_states_per_eV_per_atom_in_ranges_from_the_fermi_level": {"−1.5 to 0 eV": 0.42, "−0.3 to 0 eV": 0.88, "0 to 0.3 eV": 0.016, "0 to 1.5 eV": 0.1}, "shares_at_the_fermi_level_percent": {"Am 5f": 90, "O 2p": 4, "Ra 6d": 2, "Am 6d": 1, "the rest": 2}, "states_at_the_fermi_level_per_eV_per_atom_of_its_element": null}, "structure": {"cell": {"a": 10.068, "b": 5.571, "c": 7.049, "beta": 120.08}, "sites": [["Ra", "4i", 0.2095, 0, 0.6862], ["Am", "2a", 0, 0, 0], ["B", "4i", 0.4421, 0, 0.2491], ["O", "4i", 0.2855, 0, 0.1711], ["O", "8j", 0.0212, 0.2848, 0.2844]], "relaxed_in": "r²SCAN", "starting_structure": "a guess, made by putting other elements into another crystal's structure, with its cell estimated from like compounds, by learned potentials and a fit to DFT's volumes"}, "ground_state": {"method": "r²SCAN", "program": "our DFT code", "energy_above_hull_meV_per_atom": 4, "magnetic_order": "ferromagnetic", "kind_of_order_is_decided_in_this_method": false}, "notes_on_the_results": {"notes": ["No value is given for the states at the Fermi level, since the states vary too steeply with energy there for an average to describe them.", "Within 1.5 eV of the Fermi level the density of states, per eV and atom and averaged over about 0.1 eV, is highest (1.79) at −0.40 eV. It stays above half of that from −0.47 to −0.12 eV. Unaveraged, it is under 0.002, as in a gap or a very light band, from about −4.14 to −0.49 eV.", "The remaining notes are on the crystal's structure and ground state.", "The magnetic order is undecided, since the lowest states are too close to rank with confidence.", "r²SCAN puts the filled 5f levels of americium too high and the empty ones too low, which can close a gap, and then makes its magnetic order unreliable. Such salts are usually insulators, so the real crystal may well have a gap."]}, "run_times": {"this_property": ["Our DFT code, r²SCAN single point with density of states, 2 runs (11 atoms, 8×8×8 k-mesh, 14×14×14 k-mesh for the density of states, spin-polarised): 3.8 min each on 16 vCPUs (Intel Xeon).", "Of these, the runs added for the analysis of the shells (methods run: r²SCAN) used 60 vCPU-minutes.", "Of these, the runs added for the analysis of the Fermi level (methods run: r²SCAN) used 60 vCPU-minutes.", "A calculation may also rest on runs that weren't added for it."]}}